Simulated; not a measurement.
{"formula": "Sr3WO6", "space_group": "P2_1/c", "property": "Seebeck coefficient against doping and temperature", "of": {"carriers": "holes"}, "method": {"name": "Boltzmann equation at a constant relaxation time, on HSE06's bands with spin–orbit coupling, as our own script fitted them to its levels and r²SCAN's", "program": "The DFT code and BoltzTraP2 26.3.1", "known_error": "In our only tests with gaps over 1 eV in r²SCAN, on three oxides and TiCoSb, whose gaps reach 2.2 eV, it fell short of all 14 measured coefficients, typically by a third. Our checks add no k-points between the lines that a note describes, so a value can occasionally be off by several times what they show, above all where many bands cross near an edge, as in a supercell."}, "notes": ["Each mass is that of one parabolic band with as many holes and the same conductivity or Seebeck coefficient.", "The values without an axis are for grains of all orientations side by side. In so low a symmetry the axes are the conductivity's principal ones, which are found anew at each doping and temperature.", "While one sign of carrier conducts, the coefficient depends on how the relaxation time changes with energy, and not on its length. The second set of values has scattering in proportion to the density of states, which in doped crystals missed measurements by more, nearly always falling short, and sometimes had the wrong sign.", "Doping only moves the Fermi level in the static crystal's bands, which is crude at 10²¹ per cm³. Phonon drag and polarons are left out, and whether the crystal can be so doped or so heated isn't calculated.", "The remaining notes are on the crystal's structure and ground state.", "In a wide-gap oxide of Ti, V, Nb, Ta, Mo or W, the gap in r²SCAN is typically 0 to 15% below the measured edge of absorption, by our tests."], "caution": "Some of these results are doubtful; see the notes after them.", "values": {"net_doping_per_cm3": [1e+18, 1e+19, 1e+20, 1e+21], "seebeck_coefficient_microvolt_per_K": {"300 K": [774, 576, 378, 179], "600 K": [816, 618, 419, 219], "900 K": [844, 646, 447, 248]}, "seebeck_coefficient_with_scattering_by_density_of_states_microvolt_per_K": {"300 K": [754, 556, 358, 166], "600 K": [809, 611, 412, 213], "900 K": [838, 639, 440, 241]}, "seebeck_coefficient_by_axis_microvolt_per_K": {"best conducting": {"300 K": [777, 579, 380, 178], "600 K": [813, 614, 416, 215], "900 K": [837, 639, 440, 240]}, "second": {"300 K": [774, 575, 377, 180], "600 K": [816, 617, 419, 218], "900 K": [842, 644, 445, 245]}, "third": {"300 K": [769, 571, 373, 177], "600 K": [825, 626, 428, 230], "900 K": [863, 665, 466, 269]}}, "conductivity_over_relaxation_time_1e18_per_ohm_m_s": {"300 K": [0.0054, 0.054, 0.53, 5.1], "600 K": [0.004, 0.04, 0.39, 3.7], "900 K": [0.003, 0.03, 0.3, 2.9]}, "conductivity_over_relaxation_time_by_axis_1e18_per_ohm_m_s": {"best conducting": {"300 K": [0.0068, 0.068, 0.68, 6.5], "600 K": [0.005, 0.05, 0.5, 4.7], "900 K": [0.0037, 0.037, 0.37, 3.5]}, "second": {"300 K": [0.0063, 0.063, 0.63, 5.9], "600 K": [0.0046, 0.046, 0.46, 4.4], "900 K": [0.0035, 0.035, 0.35, 3.3]}, "third": {"300 K": [0.003, 0.03, 0.3, 2.8], "600 K": [0.0022, 0.022, 0.22, 2.1], "900 K": [0.0018, 0.018, 0.18, 1.8]}}, "fermi_level_below_the_valence_band_top_eV": {"300 K": [-0.18, -0.12, -0.06, 0.01], "600 K": [-0.4, -0.28, -0.16, -0.04], "900 K": [-0.64, -0.46, -0.28, -0.1]}, "conductivity_mass_in_electron_masses": {"300 K": [5.2, 5.2, 5.3, 5.5], "600 K": [7.1, 7.1, 7.2, 7.6], "900 K": [9.3, 9.3, 9.4, 9.8]}, "seebeck_mass_in_electron_masses": {"300 K": [8.8, 8.8, 8.7, 8.0], "600 K": [6.1, 6.1, 6.0, 5.6], "900 K": [5.0, 5.0, 5.0, 4.8]}, "highest_power_factor_over_relaxation_time_1e10_W_per_m_K2_s": {"300 K": 16, "600 K": 18, "900 K": 18}, "doping_at_that_power_factor_per_cm3": {"300 K": 1e+21, "600 K": 1e+21, "900 K": 1e+21}, "seebeck_coefficient_at_that_power_factor_microvolt_per_K": {"300 K": 182, "600 K": 219, "900 K": 248}, "gap_of_these_bands_eV": 4.5}, "structure": {"cell": {"a": 5.821, "b": 6.07, "c": 10.18, "beta": 124.89}, "sites": [["Sr", "2a", 0, 0, 0], ["Sr", "4e", 0.2314, 0.0519, 0.7454], ["W", "2d", 0.5, 0, 0.5], ["O", "4e", 0.1858, 0.1731, 0.4552], ["O", "4e", 0.2697, 0.7371, 0.4355], ["O", "4e", 0.385, 0.0467, 0.2828]], "relaxed_in": "r²SCAN", "starting_structure": "a calculated one from the Materials Project"}, "ground_state": {"method": "r²SCAN", "program": "dft", "energy_above_hull_meV_per_atom": 6, "magnetic_order": "none"}, "notes_on_the_results": {"notes": ["The holes are so heavy that they may hop rather than move in bands, which the calculation assumes.", "The bands are r²SCAN's, corrected by a fit to HSE06's own levels at 38 k-points. Near the edges the fit misses a point that is left out of it by about 2 meV, on average.", "The bands have a gap of 4.50 eV, against a gap of 3.46 eV in r²SCAN with spin–orbit coupling.", "Within 0.3 eV of their top, the valence bands have maxima at the zone-boundary point k = (0, 0.5, 0.5) (one valley, shared by 2 bands), at a point near k = (0.38, 0, −0.61) (2 valleys, 0.21 eV lower), at the zone-boundary point k = (0.5, 0, −1) (one valley, 0.24 eV lower), at the zone-boundary point k = (0.5, 0, −0.5) (one valley, 0.25 eV lower) and further off at other points. Here k is in the reciprocal axes of the conventional cell. Valleys with a barrier of under 15 meV between them count as one. Where two bands cross, the interpolation can make the crossing look like a valley.", "The sums count the calculated bands' states within 1.2 eV of the band edges, with BoltzTraP2's limit on the Fermi function's argument (fd._FD_XMAX) set to 60. For the second set, our script finds the mean squared velocity at each energy in bins of 0.005 meV, on up to eight randomly shifted k-meshes.", "BoltzTraP2 interpolated the bands from 1,163 k-points that symmetry leaves distinct, and misses further points near the edges by about 1 meV. The crystal's lattice planes lie up to 8.4 Å apart, so each k-point near a band edge was put on a line of 16 across the zone, at right angles to those planes. As a check, the sums were repeated with lines of half as many, and with a Fourier series that is smoother from one line to the next, each time with other random shifts. That changes the given tables of Seebeck coefficients and conductivities by 1% or less, with a coefficient's size taken as at least 86 μV/K and at most 500.", "The highest power factor is sought among the dopings of 10¹⁷ to 10²¹ per cm³ that give the coefficient the carriers' own sign, and leave the Fermi level within 0.5 eV of the gap. At 600 and 900 K it is still rising at one of those limits.", "The remaining notes are on the crystal's structure and ground state.", "The crystal lies 6 meV per atom above another structure of this formula, one from the Materials Project in space group P1."]}, "run_times": {"this_property": ["r²SCAN+SOC single point with band energies, 5 runs (20 atoms, 36 k-points): from 10 s (bands at 8 k-points) to 52 s (bands at 80 k-points) on 16 vCPUs (AMD EPYC), summing to 2.6 min.", "Gaussian-process model of a hybrid's correction to the bands, 3 runs: 1 to 2 s each on 4 vCPUs (AMD EPYC), summing to 5 s.", "HSE06+SOC single point with band energies, 3 runs (20 atoms, 18 k-points, light settings): from 67 s (bands at 12 k-points) to 74 s (bands at 9 k-points) on 32 vCPUs (AMD EPYC), summing to 3.5 min.", "r²SCAN+SOC single point with band energies, 11 runs (20 atoms, 36 k-points): from 37 s to 4.5 min (both of those: bands at 90 k-points) on 16 vCPUs (Intel Xeon), summing to 23 min.", "BoltzTraP2, band interpolation and Boltzmann transport, 3 runs (20 atoms, 23 bands): from 28 s (591 irreducible k-points) to 32 s (1,163 irreducible k-points) on 4 vCPUs (Intel Xeon), summing to 92 s.", "BoltzTraP2, band interpolation and search for valleys (20 atoms, 23 bands, 180 irreducible k-points): 2 s on 4 vCPUs (Intel Xeon).", "Together these used 8.9 vCPU-hours."]}}